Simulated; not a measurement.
{"formula": "KNaMnH9", "space_group": "Pnma", "property": "relaxed structure and formation energy", "method": {"name": "r²SCAN", "program": "dft", "known_error": "On compounds other than oxides and halides in our tests, it missed measured formation enthalpies by 0.06 eV per atom and volumes by 1.6% on average. Its competing phases and elements may have used any of our builds. Put on one zero, their energies agreed within 0.13 meV per atom in nine of ten, but about one magnetic run in fifty ended in another state."}, "notes": ["A learned potential took the relaxation's first steps, and DFT finished it. No distortion of lower symmetry was looked for, except any that an order of spins or orbitals brings, so the crystal may be unstable against one.", "The hull is built from a list of measured and predicted phases of these elements, in the same method. Most of those were relaxed by a learned potential and then loosely by DFT, which in a few left the potential's cell as it was.", "In our tests the cohesive energies of 22 transition metals missed by 0.4 eV per atom on average, and a compound carries its elements' errors in proportion.", "The formation energy leaves out zero-point energy, which matters with so much hydrogen.", "A label such as H1 counts that element's sites, in the structure's order.", "The formation energy is relative to bcc K, bcc Na, antiferromagnetic δ-Mn (lower in r²SCAN than its usual form) and H₂ molecules.", "Our list of phases has no other structure of this formula, so none was compared.", "The gap in r²SCAN is typically 20 to 30% too narrow, by our tests."], "structure": {"cell": {"a": 8.806, "b": 5.235, "c": 9.65}, "sites": [["K", "4c", 0.0273, 0.25, 0.1749], ["Na", "4c", 0.1355, 0.25, 0.5741], ["Mn", "4c", 0.2726, 0.25, 0.8828], ["H", "4c", 0.1025, 0.25, 0.8612], ["H", "4c", 0.3318, 0.25, 0.0313], ["H", "4c", 0.3725, 0.25, 0.7556], ["H", "8d", 0.1015, 0.5471, 0.3956], ["H", "8d", 0.1932, 0.0414, 0.9686], ["H", "8d", 0.2269, 0.0422, 0.7789]], "relaxed_in": "r²SCAN", "before_relaxation": {"source": "a guess, made by putting other elements into another crystal's structure, and relaxing or resizing it with learned potentials", "space_group": "Pnma", "cell": {"a": 8.968, "b": 5.315, "c": 9.864}, "sites": [["K", "4c", 0.028, 0.25, 0.1729], ["Na", "4c", 0.1347, 0.25, 0.5692], ["Mn", "4c", 0.2729, 0.25, 0.8819], ["H", "4c", 0.1047, 0.25, 0.8624], ["H", "4c", 0.3343, 0.25, 0.0276], ["H", "4c", 0.3738, 0.25, 0.7584], ["H", "8d", 0.1014, 0.5488, 0.3928], ["H", "8d", 0.1954, 0.0438, 0.969], ["H", "8d", 0.2233, 0.0512, 0.7761]]}}, "values": {"formation_energy_eV_per_atom": -0.171, "energy_above_hull_meV_per_atom": 0, "cohesive_energy_eV_per_atom": 2.35, "band_gap_eV": 4.52, "gap_is_direct": false, "least_direct_gap_eV": 4.57, "density_g_per_cm3": 1.88, "volume_Å3_per_atom": 9.27, "magnetic_order": "none", "dimensions_of_bonding": 3, "is_polar": false, "nearest_neighbours_Å": {"Mn–H": 1.51, "Na–H": 2.34, "K–H": 2.7}, "neighbours": {"K": "14 H at 2.70 to 2.88 Å", "Na": "14 H at 2.34 to 2.86 Å", "Mn": "9 H (2 at 1.51, 3 at 1.53 and 4 at 1.54 Å) [MnH₉ tricapped trigonal prism]", "H1": "1 Mn at 1.51 Å and 2 K at 2.88 Å", "H2": "1 Mn at 1.53 Å and 2 Na at 2.67 Å", "H3": "1 Mn at 1.51 Å, 2 Na at 2.72 and 2.84 Å and 2 K at 2.87 Å", "H4": "1 Mn at 1.54 Å, 2 Na at 2.34 and 2.36 Å and 1 K at 2.72 Å", "H5 and H6": "1 Mn at 1.53 to 1.54 Å, 1 Na at 2.37 to 2.39 Å and 2 K at 2.70 to 2.83 Å"}, "shortest_distances_of_other_pairs_Å": {"Na–Mn": 3.21, "K–Mn": 3.55, "Na–Na": 3.82, "K–Na": 3.84}, "lowest_mixture_of_other_formulas": [{"formula": "K2MnH9", "space_group": "P-62m", "share_of_atoms": 0.5, "formation_energy_eV_per_atom": -0.175, "structure_is_by_analogy": true}, {"formula": "Na3MnH7", "space_group": "P4_2/mnm", "share_of_atoms": 0.229, "formation_energy_eV_per_atom": -0.199, "structure_is_by_analogy": true}, {"formula": "H2", "share_of_atoms": 0.167}, {"formula": "NaMnH3", "space_group": "R-3m", "share_of_atoms": 0.104, "formation_energy_eV_per_atom": -0.179, "structure_is_from": "Alexandria"}], "energy_above_that_mixture_meV_per_atom": -19}, "notes_on_the_results": {"notes": ["Through its 14 H, Na shares faces with 2 Na and 4 Mn, and corners with 4 Na. Through its 9 H, Mn shares faces with 4 Na. That count leaves out K.", "The relaxed crystal is itself among the listed phases, one built by analogy with a form of KNaReH₉.", "No moments survive from a start with parallel spins.", "The band gap is indirect, from the zone-boundary point k = (0, 0.5, 0) to Γ. The least direct gap lies at a point near k = (0.04, 0.39, 0.03). Here k is in the reciprocal axes of the conventional cell."]}, "run_times": {"relaxation_and_ground_state": ["The learned potential PET-OMat, first guess at the structure, which DFT may not use (48 atoms): 11 s on 4 vCPUs (AMD EPYC).", "r²SCAN single point, 2 runs (48 atoms): 12 s (90 k-points) and 27 s (24 k-points, spin-polarised) on 16 vCPUs (Intel Xeon).", "r²SCAN relaxation (48 atoms, 24 k-points, 5 steps): 22 s on 16 vCPUs (Intel Xeon).", "r²SCAN single point with band energies, 3 runs (48 atoms, 24 k-points): from 10 s (bands at 17 k-points) to 19 s (bands at 29 k-points) on 16 vCPUs (Intel Xeon), summing to 41 s.", "Together these used 28 vCPU-minutes."]}}